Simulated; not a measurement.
{"formula": "Ba2LaTeO6", "space_group": "C2/m", "property": "electric field gradients and quadrupole couplings", "method": {"name": "r²SCAN", "program": "dft", "known_error": "In our tests on 74 crystals, none a known magnet or with a U, 83 quadrupole couplings lay typically 10% from the measured ones, but small ones can be far off, and in four salts with nearly degenerate d orbitals Fe's Mössbauer splittings were mostly 1.6 to 3 times too large."}, "notes": ["The gradients are for atoms at rest. Vzz is the tensor's principal value of largest size. A coupling is the size of eQVzz/h, for the isotope's tabulated quadrupole moment Q (Stone, IAEA, INDC(NDS)-0833, 2021). A site's number counts its element's sites in the structure's order.", "Spin–orbit coupling is left out, which can move the gradients at and beside Te. In our tests it moved some heavy elements' by next to nothing, and Bi's in Bi₂Se₃ by over half.", "The gradients are those of the magnetic state, whose order, uneven filling of the orbitals or slight distortion can give a site a gradient or an asymmetry that the structure's symmetry forbids. Where it makes a site's atoms differ, the largest is given. An NQR line leaves out the hyperfine field of that order, which would split it.", "The remaining notes are on the crystal's structure and ground state.", "Without a U, r²SCAN can turn an insulating oxide or halide with moments into a metal.", "r²SCAN can give a metal moments that are too large, or that the real one lacks, and can choose the wrong order."], "caution": "Some of these results are doubtful; see the notes after them.", "values": {"sites": {"Ba": {"Vzz_1e21_V_per_m2": -6.19, "asymmetry": 0.66, "isotope": "137Ba", "quadrupole_coupling_size_MHz": 35.3, "highest_NQR_line_MHz": 18.9}, "La": {"Vzz_1e21_V_per_m2": -3.63, "asymmetry": 0.67, "Vzz_axis": "at 46° to its shortest bond (to O)", "isotope": "139La", "quadrupole_coupling_size_MHz": 18.1, "highest_NQR_line_MHz": 3.69}, "Te": {"Vzz_1e21_V_per_m2": -0.48, "asymmetry": 0.17}, "O1": {"Vzz_1e21_V_per_m2": 7.4, "asymmetry": 0.23, "isotope": "17O", "quadrupole_coupling_size_MHz": 4.58, "highest_NQR_line_MHz": 1.36}, "O2": {"Vzz_1e21_V_per_m2": 7.0, "asymmetry": 0.09, "isotope": "17O", "quadrupole_coupling_size_MHz": 4.33, "highest_NQR_line_MHz": 1.3}}}, "structure": {"cell": {"a": 10.652, "b": 6.162, "c": 6.232, "beta": 125.16}, "sites": [["Ba", "4i", 0.2478, 0, 0.7404], ["La", "2a", 0, 0, 0], ["Te", "2d", 0, 0.5, 0.5], ["O", "4i", 0.2687, 0, 0.1954], ["O", "8j", 0.0405, 0.2645, 0.31]], "relaxed_in": "r²SCAN", "starting_structure": "a calculated one from the Alexandria database"}, "ground_state": {"method": "r²SCAN", "program": "dft", "energy_above_hull_meV_per_atom": 136, "magnetic_order": "ferromagnetic", "kind_of_order_is_decided_in_this_method": false}, "notes_on_the_results": {"notes": ["At Ba, Te, O1 and O2, a coarser mesh of k-points may change the gradient by up to a quarter, or by 0.04 × 10²¹ V/m² where it is small.", "The remaining notes are on the crystal's structure and ground state.", "The magnetic order is undecided, since no order with opposed spins was tried.", "By the formula's charges, its Te has a partly filled s shell, so in the real crystal those ions may split into two valences, and have no moments. In our tests the lowest forms of BaBiO₃, SrBiO₃ and BiO₂ had two Bi sites and no moments."]}, "run_times": {"this_property": ["r²SCAN single point with electric field gradients, 2 runs (10 atoms, spin-polarised): 2.3 min (2,366 k-points) and 2.5 min (1,152 k-points) on 16 vCPUs (Intel Xeon)."]}}